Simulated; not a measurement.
{"formula": "TiAg2", "space_group": "P6/mmm", "property": "magnetic ground state among collinear orders", "method": {"name": "r²SCAN", "program": "dft", "known_error": "On metals with no moment on V to Ni or in an f shell in our tests, it told rightly whether a magnet has a net moment or is an antiferromagnet in 4 of 7, gave moments to 7 of 18 that have no magnetic order, and made weak magnets' moments several times too large. Its competing phases and elements may have used any of our builds. Put on one zero, their energies agreed within 0.13 meV per atom in nine of ten, but about one magnetic run in fifty ended in another state."}, "caution": "Some of these results are doubtful; see the notes after them.", "values": {"magnetic_order": "none", "kind_of_order_is_decided_in_this_method": true, "net_moment_μB_per_formula_unit": 0.0, "list_of_orders": [{"order": "parallel spins", "energy_meV_per_magnetic_atom": -0.9}, {"order": "no moments", "energy_meV_per_magnetic_atom": 0}]}, "structure": {"cell": {"a": 4.659, "c": 2.703}, "sites": [["Ti", "1a", 0, 0, 0], ["Ag", "2d", "1/3", "2/3", 0.5]], "relaxed_in": "r²SCAN", "starting_structure": "a guess, made by putting other elements into a known structure and scaling its cell"}, "ground_state": {"method": "r²SCAN", "program": "dft", "energy_above_hull_meV_per_atom": 151}, "notes_on_the_results": {"notes": ["By their coarse meshes of k-points, the list's energies can be several meV off.", "Another structure of this formula, one from Alexandria in space group P4/nmm, lies 140 meV per atom below the crystal.", "This is the lowest state found from six collinear starts. The list's distances and energies, per Ti, are from rougher runs with fewer k-points, on the structure relaxed from parallel spins. The differences below zero are too small for those runs to tell, and the lowest had no final run."]}}